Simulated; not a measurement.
{"title": "A matched pair for the selective deposition of Mo: Mo(C₆H₆)₂, with AcOH as the inhibitor, on Mo(110) and on SiO₂", "precursor": "Mo(C₆H₆)₂ [bis(benzene)molybdenum]", "inhibitor": "AcOH [acetic acid]", "co-reactant": "H₂ [hydrogen]", "series": ["Selective deposition: each precursor, after AcOH [acetic acid], on two surfaces. The first is bare Mo(110), and the second is amorphous SiO₂ with 4.1 OH per nm²", "Selective deposition: Mo(C₆H₆)₂ [bis(benzene)molybdenum], after each inhibitor, on two surfaces. The first is bare Mo(110), and the second is amorphous SiO₂ with 4.1 OH per nm²"], "method": "Plane-wave PAW DFT, on periodic slabs. Learned potentials quenched any glass and proposed the poses and paths, and r²SCAN+rVV10 refined the lowest, so it gives the structures, bond lengths and charges. The other functionals' energies are single points on those structures, with hybrids only where the slab has a gap. A lower pose or path may exist, and only a few sorts of first reaction were searched. On a layer those were up to three sorts at what is left of the surface, and one attack on the inhibitor.", "known_errors": "Such calculations failed our test of whether they predict a measured selectivity. A kinetic rule, which we fixed beforehand, turned their energies into a call of growth on one surface, on the other, or with no selectivity. It was right for 22 of 50 published cases (44%), where always saying “no selectivity” is right for 25. Of the 25 selective cases it got 6 and had 3 backwards, and it called 9 of the other 25 selective. Where all the functionals agreed it was right for 19 of 38. On 24 further cases it got 11, as does that same guess. This tests the slabs, the energies and that rule together, and says nothing of any one energy's accuracy. The simpler comparisons of rates that are given here weren't tested themselves, and neither they nor the methods' agreement should be read as a forecast of whether or where a film grows. Each surface is one small, ideal patch, which is taken to stay as it is. A rate is that of the most reactive site that was found, however scarce, so a face with few such sites can seem as reactive as one with many. Steps, grain boundaries, dirt, later reactions, the precursor's decomposition in the gas and the growth of nuclei are left out, so a ratio of first steps' rates isn't a film's selectivity. This method's transition states missed our check against measurements: r²SCAN+rVV10 put 18 of 19, mostly of small molecules on silicon and metals, lower against the gas than experiments do, and was off by 0.38 eV on average (76% of their mean size, or 3.7 decades in a rate at 250 °C), and rev-vdW-DF2 by 0.30 eV (59%). A second check judged r²SCAN+rVV10's mean errors by pass marks that we fixed beforehand. Its measurements are mostly of small molecules, and its desorptions mostly of weakly bound ones, near 200 K. The 55 free-energy barriers to desorption from metals were 22% off, mostly too high, which passes, but is no better than guessing one value for all (rev-vdW-DF2 was 30% off, mostly too low, and misses). Without Au and Ag r²SCAN+rVV10's error is 32%, which would miss. The 31 on bare oxides and graphite were 18% off, which passes (rev-vdW-DF2 was 29% off, and misses). The 20 prefactors of desorption were 1.5 decades off, mostly too high, which only just passes, but is no better than guessing one value for all. The 16 free-energy barriers to a first reaction on metals were 26% off, mostly too low, which misses (rev-vdW-DF2 was 26% off, mostly too low, and misses). The 14 free-energy barriers to a layer's decomposition on metals were 51% off, mostly too high, which misses, and is no better than guessing one value for all (rev-vdW-DF2 was 50% off, and misses). The worst was four times too high, in a perfect layer that left its fragments no free site, and 3 more layers gave no value. The 10 chances that a precursor reacts at a collision were 4.2 decades off, too high in 8, which misses, and is no better than guessing one value for all (rev-vdW-DF2 was 4.0 decades off, too high in 8, and misses). About half of those references are our estimates from the dose that saturates a face, whereas the calculation is for its best site. The 12 chances that H₂ or CH₄ reacts at a collision with a metal were 1.6 decades off, too high in 12, which passes (rev-vdW-DF2 was 1.0 decades off, too high in 10, and passes). The 43 full layers' densities were 27% off, which misses. On metals the outcome was right for 42 of 43 molecules that react on heating, and 18 of 27 that leave whole, which misses. Another 5 of its slowest cases hadn't ended. No rate was checked for a precursor of Mo, Ru or Hf, on a native oxide, or for any precursor on a layer. The SiO₂ slab isn't in its lowest form. The values here count from the slab as it was prepared, unless they say otherwise.", "definitions": "Energies are electronic ones, in eV, with no zero-point term. A binding energy, a top and a reaction energy count from the surface and the molecule apart, and are negative where they lie lower. A reaction's top is its highest saddle, or what stands in for one, and its products may lie higher still. Its barrier is that top above the whole molecule's bound state, as it's given. No barrier was searched between that state and the gas or a path's start, so the desorption barrier is taken as the binding's size. A reaction's values are those of the site where its path was followed, and its product may lie lower at another. A table of the fastest reaction's rates takes each method's own fastest at each temperature. But on a layer each reaction's way in from the gas was followed too, and gives the top where it's the harder step. A layer's loss counts from the intact layer, with any co-reactant apart. It's that of one of the better-held molecules, so a weaker one may go sooner, and the last ones later. A method that has no value for it is given r²SCAN+rVV10's in the fates. Those and the uptakes are a freshly dosed layer's, before any co-reactant. A star marks what is bound to the surface, and ·H a molecule or ligand that has taken up a hydrogen.", "rates": {"about": "Rates are by transition-state theory, from each named method's energies on r²SCAN+rVV10's structures, with a value for each temperature. The spread is the range of the methods' logarithms. rev-vdW-DF2 and optB88-vdW are close kin, so their agreement shows little. Gases are ideal, with their translation, rigid rotation, symmetry number and spin. Calculated vibrations are r²SCAN+rVV10's harmonic ones, of the whole molecule and of the surface's light atoms that it engages. A small imaginary one counts as real, and any under 50 cm⁻¹ is raised to that. Estimated vibrations come from a rule of ours, which turns a gas's rigid motions into soft vibrations and is fitted to calculated ones, so their prefactors are only typical ones. On 919 calculated states, most of them outside that fit, it misses the free energy's thermal part by 12% on average (about 13-fold in a rate at 280 °C), and by far more with bulky ligands, so it's shifted to match a like calculated state where there is one. For a bulky precursor that is bonded or reacting on an insulator's layer, that shift instead comes from fits of ours to how tightly its structure is held, made on about 4,000 calculated states. With each face left out in turn, they miss those states' thermal part by 5% on average (about threefold in a rate at 250 °C). They're less sure in the most crowded states, and at a top that is no saddle. On a conductor's layer the same fits are used, and are less sure, since they were made on insulators. They're corrected there by half of their mean miss on the clean face, for that precursor or else for others. Every site is taken to cover 0.2 nm², to match the calculated one, to ignore its neighbours and to trap each molecule that strikes it while it's empty. Desorption follows from that by detailed balance. “At once” marks a constant over kT/h, about 10¹³ s⁻¹, where this theory fails and no spread is given. A reaction's rate is how fast an unreacted site is converted for good, if that were its only reaction. A product can fall back until its by-product leaves, or until a further step uses it up, which is assumed to take a second. Only the time that a site spends unreacted is counted, so a rate can exceed that step's. A layer's group that leaves as a molecule counts as lost only once it's in the gas. An H atom that splits off an arriving molecule on a metal is assumed not to return. The rate includes the wait for a molecule, so it can't exceed the collisions, and methods that all reach that limit may still differ on the barrier. Tunnelling, other conformers and a weakly bound molecule's free gliding are left out, so the spread isn't the whole error. These are single steps on an ideal face, and not rates of growth.", "celsius": [150, 250, 350], "pressures_Pa": {"precursor": 10, "inhibitor": 100, "co-reactant": 100}}, "surfaces": {"Mo(110)": {"is": "bare Mo(110)", "work_function_eV": {"r²SCAN+rVV10": 4.74}}, "SiO₂": {"is": "amorphous SiO₂ with 4.1 OH per nm²", "note": "This is one patch of 1.5 nm² of one glass, whose sites differ from each other and from other patches'. It has strained small rings, and hollows about 5 Å deep.", "slab's_band_edges_from_the_vacuum_eV": {"r²SCAN+rVV10": {"highest_filled": -8.15, "lowest_empty": -1.93}, "HSE06-D3(BJ)": {"highest_filled": -9.09, "lowest_empty": -1.75}}}}, "precursor_on_the_clean_surfaces": {"Mo(110)": {"cell": "1.12 nm², 64 atoms before the gas, 3×3 k-points and 510 eV", "doubts": ["Some of these results are doubtful; see the notes after them."], "whole_molecule": {"held_by": "3 bonds between its Mo and the face's Mo and 15 bonds between its C and the face's Mo", "shortest_distances_Å": {"its Mo to the face's Mo": 2.44, "its C to the face's Mo": 2.16}, "its_most_stretched_bond": "Mo–C, by 128%", "bader_charge_of_the_bound_molecule_e": -2.13, "binding_energy_eV": {"r²SCAN+rVV10": -4.48, "rev-vdW-DF2": -4.0, "optB88-vdW": -3.71, "spread": "0.77 eV (17%)"}, "vibrations": "calculated"}, "fastest_reaction_by_r²SCAN+rVV10_at_250_C": {"equation": "Mo(C₆H₆)₂ → C₁₂H₁₁Mo* + H*, by C–H scission", "doubts": ["Its top is the highest structure on the lowest way through all that DFT's search calculated, and may be no true saddle.", "Some of these results are doubtful; see the notes after them."], "sort": "scission of one of its C–H bonds", "lengths_at_its_top_Å": {"C–H, parting": 1.58}, "bader_charge_of_the_gas's_atoms_at_its_end_e": -2.71, "reaction_energy_eV": {"r²SCAN+rVV10": -4.9, "rev-vdW-DF2": -4.37, "optB88-vdW": -4.07, "spread": "0.83 eV (17%)"}, "vibrations": "calculated", "log10_prefactor_per_second_at_250_C": 13.2, "notes_on_the_results": {"doubts": ["An approximate top stands in for its transition state, so its rate is rough.", "On its path the molecule comes near its periodic image, so the values include that contact."]}}, "notes_on_the_results": {"doubts": ["The bound molecule comes within 2.0 Å of its periodic image, so its energy includes that contact.", "The bound molecule has a bond far longer than in the gas (Mo–C, by 128%), so it's only loosely called whole. Its binding, and the barriers that count from it, are those of a molecule that has already opened or partly come apart."]}}, "SiO₂": {"cell": "1.45 nm², 101 atoms before the gas, 1×1 k-points and 540 eV", "whole_molecule": {"held_by": "no bond or hydrogen bond, going by distances", "shortest_distances_Å": {"its Mo to the face's H": 2.81}, "bader_charge_of_the_bound_molecule_e": 0.11, "binding_energy_eV": {"r²SCAN+rVV10": -1.07, "rev-vdW-DF2": -0.94, "optB88-vdW": -1.21, "HSE06-D3(BJ)": -1.13, "ωB97M-V": -1.14, "spread": "0.27 eV (25%)"}, "vibrations": "calculated", "desorption": {"log10_prefactor_per_second_at_250_C": 16.7, "log10_rate_constant_per_second": {"r²SCAN+rVV10": [5.6, 7.7, 9.2], "rev-vdW-DF2": [7.2, 9.0, 10.2], "optB88-vdW": [4.0, 6.5, 8.1], "HSE06-D3(BJ)": [4.9, 7.2, 8.7], "ωB97M-V": [4.8, 7.1, 8.6], "spread": [3.2, 2.5, 2.1]}}}, "fastest_reaction_by_r²SCAN+rVV10_at_250_C": {"equation": "O–H* + Mo(C₆H₆)₂ → O–Mo(C₆H₆)(C₆H₆·H)*", "doubts": ["Some of these results are doubtful; see the notes after them."], "sort": "addition of the face's O–H to its C₆H₆ ligand and its Mo", "lengths_at_its_top_Å": {"O–H, parting": 3.29, "H–C, forming": 2.34, "Mo–O, forming": 2.79}, "bader_charge_of_the_gas's_atoms_at_its_end_e": 0.84, "reaction_energy_eV": {"r²SCAN+rVV10": -1.01, "rev-vdW-DF2": -0.96, "optB88-vdW": -1.34, "HSE06-D3(BJ)": -0.91, "ωB97M-V": -0.94, "spread": "0.43 eV (43%)"}, "vibrations": "calculated", "log10_prefactor_per_second_at_250_C": 12.3, "notes_on_the_results": {"doubts": ["By r²SCAN+rVV10 at 250 °C its product mostly falls back, so its rate rests on the assumed further step, and would be higher if that is quicker.", "Another proposed path, which might be lower, came to nothing in DFT.", "Its reaction energy is that of a lower form of the product, to which no way was calculated."]}}, "other_reactions": [{"equation": "Mo(C₆H₆)₂ → Mo(C₆H₆)* + C₆H₆", "no_result": "DFT followed it, but its top, its product or its rate was unsound, so its values are left out. As calculated it wasn't clearly faster than those that are given, though it might be."}]}}, "inhibitor_on_the_clean_surfaces": {"Mo(110)": {"cell": "1.12 nm², 64 atoms before the gas, 3×3 k-points and 540 eV", "doubts": ["Some of these results are doubtful; see the notes after them."], "whole_molecule": {"held_by": "1 bond between its C and the face's Mo and 4 bonds between its O and the face's Mo", "shortest_distances_Å": {"its C to the face's Mo": 2.16, "its O to the face's Mo": 2.13}, "its_most_stretched_bond": "C–O, by 20%", "bader_charge_of_the_bound_molecule_e": -1.01, "binding_energy_eV": {"r²SCAN+rVV10": -1.94, "rev-vdW-DF2": -1.69, "optB88-vdW": -1.72, "spread": "0.25 eV (13%)"}, "vibrations": "calculated", "desorption": {"log10_prefactor_per_second_at_250_C": 18.7, "log10_rate_constant_per_second": {"r²SCAN+rVV10": [-4.0, 0.3, 3.3], "rev-vdW-DF2": [-1.0, 2.8, 5.3], "optB88-vdW": [-1.4, 2.5, 5.1], "spread": [3.0, 2.5, 2.0]}}}, "fastest_reaction_by_r²SCAN+rVV10_at_250_C": {"equation": "AcOH → C₂H₃O* + O* + H*, in which further bonds part too", "sort": "scission of its O–H bond", "lengths_at_its_top_Å": {"O–H, parting": 1.26}, "bader_charge_of_the_gas's_atoms_at_its_end_e": -2.68, "reaction_energy_eV": {"r²SCAN+rVV10": -4.46, "rev-vdW-DF2": -4.04, "optB88-vdW": -4.04, "spread": "0.42 eV (9%)"}, "vibrations": "calculated", "log10_prefactor_per_second_at_250_C": 13.1, "notes_on_the_results": {"doubts": ["Bonds other than its own changed too, and the energies include that."]}}, "other_reactions": [{"equation": "AcOH → C₂H₃O₂* + H*, by C–H scission", "doubts": ["Some of these results are doubtful; see the notes after them."], "r²SCAN+rVV10": {"reaction_energy_eV": -2.2}, "notes_on_the_results": {"doubts": ["Its reaction energy is that of a lower form of the product, to which no way was calculated."]}}], "notes_on_the_results": {"doubts": ["The bound molecule has a bond far longer than in the gas (C–O, by 20%), so it's only loosely called whole."]}}, "SiO₂": {"cell": "1.45 nm², 101 atoms before the gas, 1×1 k-points and 540 eV", "whole_molecule": {"held_by": "2 hydrogen bonds between its O and the face's H and 1 hydrogen bond between its H and the face's O", "shortest_distances_Å": {"its O to the face's H": 1.74, "its H to the face's O": 1.82}, "bader_charge_of_the_bound_molecule_e": 0.03, "binding_energy_eV": {"r²SCAN+rVV10": -1.1, "rev-vdW-DF2": -1.05, "optB88-vdW": -1.18, "HSE06-D3(BJ)": -1.12, "ωB97M-V": -1.06, "spread": "0.13 eV (12%)"}, "vibrations": "calculated", "desorption": {"log10_prefactor_per_second_at_250_C": 17.8, "log10_rate_constant_per_second": {"r²SCAN+rVV10": [5.9, 8.2, 9.7], "rev-vdW-DF2": [6.5, 8.7, 10.1], "optB88-vdW": [4.9, 7.4, 9.0], "HSE06-D3(BJ)": [5.7, 8.0, 9.6], "ωB97M-V": [6.4, 8.6, 10.0], "spread": [1.6, 1.3, 1.1]}}}, "fastest_reaction_by_r²SCAN+rVV10_at_250_C": {"equation": "OH* + AcOH → OAc* + H₂O", "sort": "condensation of its O–H with the face's O–H group", "lengths_at_its_top_Å": {"O–H, parting": 1.17, "Si–O, parting": 1.78, "H–O, forming": 1.22, "Si–O, forming": 1.84}, "reaction_energy_with_the_by_product_in_the_gas_eV": {"r²SCAN+rVV10": 0.02, "rev-vdW-DF2": 0.08, "optB88-vdW": -0.01, "HSE06-D3(BJ)": 0.03, "ωB97M-V": -0.02, "spread": "0.10 eV"}, "the_same_with_the_product_settled_to_a_lower_form_which_the_rates_do_not_use_eV": {"r²SCAN+rVV10": -0.14, "rev-vdW-DF2": -0.14, "optB88-vdW": -0.2, "HSE06-D3(BJ)": -0.17, "ωB97M-V": -0.16, "spread": "0.06 eV (43%)"}, "desorption_barrier_of_the_by_product_eV": {"r²SCAN+rVV10": 0.55, "rev-vdW-DF2": 0.53, "optB88-vdW": 0.59, "HSE06-D3(BJ)": 0.54, "ωB97M-V": 0.48, "spread": "0.11 eV (20%)"}, "vibrations": "calculated", "log10_prefactor_per_second_at_250_C": 12.2}, "other_reactions": [{"equation": "AcOH → OAc* + H*, by O–H scission, opening one of the face's Si–O bonds", "doubts": ["Its top is the highest structure on the lowest way through all that DFT's search calculated, and may be no true saddle.", "Some of these results are doubtful; see the notes after them."], "r²SCAN+rVV10": {"reaction_energy_eV": -0.92}, "notes_on_the_results": {"doubts": ["At 250 °C its product mostly falls back.", "Its top has no imaginary vibration among the atoms that were moved, so it's very flat, or needs more of the face to move."]}}]}}, "inhibitor_layers": {"Mo(110)": {"form": "a layer of C₂H₃O and O from AcOH, held by C–Mo and O–Mo bonds (AcOH → C₂H₃O* + O* + ½ H₂)", "doubts": ["Some of these results are doubtful; see the notes after them."], "molecules_in_the_cell": 6, "molecules_per_nm2": 3.9, "height_Å": 3.7, "bonds_to_the_face_of_its_largest_fragment": {"C–Mo": {"for_each_molecule": 2.8, "mean_Å": 2.27}, "O–Mo": {"for_each_molecule": 2.7, "mean_Å": 2.21}}, "share_of_the_face_hidden_from_above": 0.85, "widest_opening_from_above_Å": 1.7, "widest_opening_with_one_missing_Å": 2.7, "energy_of_adding_the_first_eV": {"r²SCAN+rVV10": -3.98, "rev-vdW-DF2": -3.7, "optB88-vdW": -3.73, "spread": "0.28 eV (7%)"}, "loss_by_heat": {"equation": "C₂H₃O* → CH₃* + CO*", "doubts": ["An acid's layer on a metal may also decompose by C–O or C–H scission, which wasn't searched, and so may go far sooner than this.", "Some of these results are doubtful; see the notes after them."], "vibrations": "calculated and estimated", "notes_on_the_results": {"doubts": ["By r²SCAN+rVV10 at 250 °C its product mostly falls back, so its rate of crossing is an upper limit on its decomposing by this path.", "In C₂H₃O* → CH₃* + CO* nothing was followed to the gas. Its products lie where the path ended, which may be far above their lowest places. So the molecule may decompose nearly as fast as it crosses that top."]}}, "loss_by_H₂": {"equation": "C₂H₃O* + H₂ → C₂H₄O + H*", "doubts": ["Some of these results are doubtful; see the notes after them."], "note": "In r²SCAN+rVV10 its top is crossed far faster than this, and the rate is set by the escape of what leaves.", "vibrations": "calculated", "notes_on_the_results": {"doubts": ["The layer is crowded, in that its weakest molecule gains 1.1 eV less than a lone one in r²SCAN+rVV10. Any one molecule's loss can relieve that, so a fast loss may only thin the layer."]}}, "notes_on_the_results": {"doubts": ["A lone molecule's first product reacted further as DFT relaxed it, and the layer is of what it became. In a crowded layer that might not happen."]}}, "SiO₂": {"form": "a layer of C₂H₃O₂ from AcOH, held by O–Si bonds, in place of some of the face's OH (AcOH + OH* → C₂H₃O₂* + H₂O)", "molecules_in_the_cell": 5, "molecules_per_nm2": 3.4, "height_Å": 2.2, "bonds_to_the_face": {"O–Si": {"for_each_molecule": 1.0, "mean_Å": 1.65}}, "hydrogen_bonds": {"the face's O–H to its O": {"for_each_molecule": 0.2, "mean_Å": 1.73}}, "share_of_the_face_hidden_from_above": 0.6, "widest_opening_from_above_Å": 4.5, "widest_opening_with_one_missing_Å": 7.0, "face's_protons_left_in_the_cell": {"O–H": 1}, "energy_of_adding_the_first_eV": {"r²SCAN+rVV10": -0.14, "rev-vdW-DF2": -0.14, "optB88-vdW": -0.2, "HSE06-D3(BJ)": -0.17, "ωB97M-V": -0.16, "spread": "0.06 eV (43%)"}, "loss_by_heat": {"equation": "C₂H₃O₂* + H* → AcOH", "doubts": ["Some of these results are doubtful; see the notes after them."], "reaction_energy_with_the_by_product_in_the_gas_eV": {"r²SCAN+rVV10": 1.58, "rev-vdW-DF2": 1.35, "optB88-vdW": 1.54, "HSE06-D3(BJ)": 1.57, "ωB97M-V": 1.6, "spread": "0.25 eV (16%)"}, "vibrations": "calculated", "notes_on_the_results": {"doubts": ["The step C₂H₃O₂* + H* → AcOH uses up a cell's 1 remaining acidic H, so by itself it can take at most 1 of its 5 molecules, and only thins the layer.", "The layer is crowded, in that its weakest molecule gains 0.3 eV less than a lone one in r²SCAN+rVV10. Any one molecule's loss can relieve that, so a fast loss may only thin the layer."]}}, "loss_by_H₂": {"equation": "C₂H₃O₂* + H₂ → AcOH + H*", "doubts": ["Some of these results are doubtful; see the notes after them."], "vibrations": "calculated", "notes_on_the_results": {"doubts": ["The layer is crowded, in that its weakest molecule gains 0.3 eV less than a lone one in r²SCAN+rVV10. Any one molecule's loss can relieve that, so a fast loss may only thin the layer."]}}}}, "precursor_on_a_full_layer": {"Mo(110)": {"note": "These take the layer as given, though r²SCAN+rVV10 doesn't show it to stay at 250 or 350 °C.", "cell": "1.54 nm², with 130 atoms in the slab and its layer, 2×2 k-points and a cutoff of 540 eV", "not_searched": ["No further reaction was searched, since in the learned potential the precursor reacts freely with the face itself."], "whole_molecule": {"held_by": "no bond or hydrogen bond, going by distances", "shortest_distances_Å": {"its H to an inhibitor's O": 2.25}, "height_of_its_Mo_above_the_undisturbed_layer's_highest_heavy_atom_Å": 2.2, "bader_charge_of_the_bound_molecule_e": 0.38, "binding_energy_eV": {"r²SCAN+rVV10": -1.2, "rev-vdW-DF2": -1.06, "optB88-vdW": -1.33, "spread": "0.27 eV (22%)"}, "vibrations": "estimated", "desorption": {"log10_prefactor_per_second_at_250_C": 16.4, "log10_rate_constant_per_second": {"r²SCAN+rVV10": [3.4, 5.9, 7.6], "rev-vdW-DF2": [5.2, 7.3, 8.8], "optB88-vdW": [2.0, 4.8, 6.6], "spread": [3.2, 2.5, 2.2]}}}, "fastest_reaction_by_r²SCAN+rVV10_at_250_C": {"equation": "Mo(C₆H₆)₂ → C₁₂H₁₁Mo* + H*, by C–H scission", "doubts": ["Some of these results are doubtful; see the notes after them."], "sort": "scission of one of its C–H bonds", "lengths_at_its_top_Å": {"C–H, parting": 1.53}, "reaction_energy_eV": {"rev-vdW-DF2": 0.99, "optB88-vdW": 0.57}, "vibrations": "estimated", "log10_prefactor_per_second_at_250_C": 11.3, "notes_on_the_results": {"doubts": ["By r²SCAN+rVV10 at 250 °C its H could return within a second, so its rate holds only if that H is carried off."]}}}, "SiO₂": {"note": "These take the layer as given, though r²SCAN+rVV10 doesn't show it to stay at 150 or 250 or 350 °C.", "cell": "1.45 nm², with 126 atoms in the slab and its layer, 1×1 k-points and a cutoff of 540 eV", "not_searched": ["The clean face's reaction Mo(C₆H₆)₂ → Mo(C₆H₆)* + C₆H₆ wasn't searched here."], "whole_molecule": {"held_by": "no bond or hydrogen bond, going by distances", "shortest_distances_Å": {"its H to an inhibitor's O": 2.49}, "height_of_its_Mo_above_the_undisturbed_layer's_highest_heavy_atom_Å": 0.7, "bader_charge_of_the_bound_molecule_e": 0.02, "binding_energy_eV": {"r²SCAN+rVV10": -0.7, "optB88-vdW": -0.9, "HSE06-D3(BJ)": -0.75}, "vibrations": "estimated", "desorption": {"log10_prefactor_per_second_at_250_C": 16.4, "log10_rate_constant_per_second": {"r²SCAN+rVV10": [9.4, 10.8, 11.7], "rev-vdW-DF2": [10.3, 11.5, 12.3], "optB88-vdW": [7.0, 8.8, 10.0], "HSE06-D3(BJ)": [8.9, 10.3, 11.3], "spread": [3.3, 2.7, 2.3]}}}, "other_reactions": [{"equation": "O–H* + Mo(C₆H₆)₂ → O–Mo(C₆H₆)(C₆H₆·H)*", "r²SCAN+rVV10": {"reaction_energy_eV": 1.21}, "notes_on_the_results": {"doubts": ["At 250 °C its product mostly falls back."]}}]}}, "precursor_on_a_layer_with_one_molecule_missing": {"Mo(110)": {"note": "These take the layer as given, though r²SCAN+rVV10 doesn't show it to stay at 250 or 350 °C.", "cell": "1.54 nm², with 123 atoms in the slab and its layer, 2×2 k-points and a cutoff of 540 eV", "not_searched": ["No further reaction was searched, since in the learned potential the precursor reacts freely with the face itself."], "whole_molecule": {"held_by": "no bond or hydrogen bond, going by distances", "shortest_distances_Å": {"its H to an inhibitor's O": 2.28}, "height_of_its_Mo_above_the_undisturbed_layer's_highest_heavy_atom_Å": 2.3, "bader_charge_of_the_bound_molecule_e": 0.4, "binding_energy_eV": {"r²SCAN+rVV10": -1.13, "rev-vdW-DF2": -0.99, "optB88-vdW": -1.24, "spread": "0.25 eV (22%)"}, "vibrations": "estimated", "desorption": {"log10_prefactor_per_second_at_250_C": 16.4, "log10_rate_constant_per_second": {"r²SCAN+rVV10": [4.3, 6.6, 8.2], "rev-vdW-DF2": [5.9, 8.0, 9.3], "optB88-vdW": [3.0, 5.6, 7.3], "spread": [2.9, 2.4, 2.0]}}}, "fastest_reaction_by_r²SCAN+rVV10_at_250_C": {"equation": "Mo(C₆H₆)₂ → C₁₂H₁₁Mo* + H*, by C–H scission", "doubts": ["Some of these results are doubtful; see the notes after them."], "sort": "scission of one of its C–H bonds", "lengths_at_its_top_Å": {"C–H, parting": 1.42}, "reaction_energy_eV": {"r²SCAN+rVV10": -1.73, "rev-vdW-DF2": -1.47, "optB88-vdW": -1.61, "spread": "0.26 eV (15%)"}, "vibrations": "estimated", "notes_on_the_results": {"doubts": ["Its saddle wasn't followed down to the reactants and the products.", "The search moved inhibitors by up to 1.9 Å across the face, and the energies include that. No barrier to those moves was calculated, so the layer may block more than this shows."]}}}, "SiO₂": {"note": "These take the layer as given, though r²SCAN+rVV10 doesn't show it to stay at 150 or 250 or 350 °C.", "cell": "1.45 nm², with 121 atoms in the slab and its layer, 1×1 k-points and a cutoff of 540 eV", "not_searched": ["The clean face's reaction Mo(C₆H₆)₂ → Mo(C₆H₆)* + C₆H₆ wasn't searched here."], "whole_molecule": {"held_by": "no bond or hydrogen bond, going by distances", "shortest_distances_Å": {"its H to an inhibitor's O": 2.4}, "height_of_its_Mo_above_the_undisturbed_layer's_highest_heavy_atom_Å": 0.7, "bader_charge_of_the_bound_molecule_e": 0.04, "binding_energy_eV": {"r²SCAN+rVV10": -0.58, "rev-vdW-DF2": -0.5, "optB88-vdW": -0.79, "HSE06-D3(BJ)": -0.57, "spread": "0.29 eV (50%)"}, "vibrations": "estimated", "desorption": {"log10_prefactor_per_second_at_250_C": 16.4, "log10_rate_constant_per_second": {"r²SCAN+rVV10": [10.9, 12.0, 12.7], "rev-vdW-DF2": [11.8, 12.7, "at once"], "optB88-vdW": [8.4, 9.9, 11.0], "HSE06-D3(BJ)": [10.9, 12.0, 12.7], "spread": [3.4, 2.8, null]}}}, "other_reactions": [{"equation": "O–H* + Mo(C₆H₆)₂ → O–Mo(C₆H₆)(C₆H₆·H)*", "doubts": ["Some of these results are doubtful; see the notes after them."], "r²SCAN+rVV10": {"reaction_energy_eV": 0.35}, "notes_on_the_results": {"doubts": ["At 250 °C its product mostly falls back.", "Its saddle wasn't followed down to the reactants and the products."]}}]}}}